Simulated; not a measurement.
{"formula": "Li3(N2H4)(BH4)3", "space_group": "P2_1", "property": "second-order optical susceptibility", "method": {"name": "r²SCAN perturbation theory to third order, for the electrons at low frequency with the ions held", "program": "The DFT code, with our own scripts for the figures over directions", "known_error": "In our tests on 17 crystals with gaps over 1.5 eV in r²SCAN, a main entry was typically 15% from the one measured with infrared light and at worst 3 times it, in NaNO₂, and small entries were far rougher."}, "notes": ["The response has local fields but no excitons, and keeps r²SCAN's own gap, which is about 6.5 eV on its k-mesh, though a mesh can miss the band edges.", "d is half of χ⁽²⁾, in Voigt's notation with x along a, y along b and z normal to both. Symmetry, and Kleinman's at low frequency, gives the entries that aren't listed, and all change sign in the inverted crystal.", "A powder's d is Kurtz and Perry's root mean square over orientations, which ignores phase matching. The largest d is a size, without its sign.", "Miller's ratio is the powder's d over the cube of the mean linear susceptibility.", "The groups that contain hydrogen are held in one orientation here. In a real crystal such groups often turn or are disordered, which can average their share of the effect away.", "The remaining notes are on the crystal's structure and ground state.", "The gap in r²SCAN is typically 20 to 30% too narrow, by our tests."], "caution": "Some of these results are doubtful; see the notes after them.", "structure": {"cell": {"a": 7.466, "b": 6.889, "c": 7.644, "beta": 92.42}, "sites": [["Li", "2a", 0.0859, 0, 0.3126], ["Li", "2a", 0.2965, 0.4988, 0.2072], ["Li", "2a", 0.3015, 0.2614, 0.7359], ["B", "2a", 0.1191, 0.3188, 0.4322], ["B", "2a", 0.1425, 0.471, 0.9206], ["B", "2a", 0.3855, 0.8592, 0.2595], ["N", "2a", 0.3001, 0.9724, 0.8049], ["N", "2a", 0.4538, 0.8698, 0.7402], ["H", "2a", 0.0085, 0.9045, 0.0859], ["H", "2a", 0.0299, 0.829, 0.5098], ["H", "2a", 0.1004, 0.2897, 0.2745], ["H", "2a", 0.148, 0.6114, 0.0161], ["H", "2a", 0.1881, 0.5246, 0.7761], ["H", "2a", 0.1863, 0.8953, 0.7751], ["H", "2a", 0.2044, 0.4662, 0.4595], ["H", "2a", 0.1994, 0.1799, 0.4984], ["H", "2a", 0.2434, 0.343, 0.9755], ["H", "2a", 0.2704, 0.7711, 0.3363], ["H", "2a", 0.3241, 1.0073, 0.1942], ["H", "2a", 0.3149, 0.9682, 0.9379], ["H", "2a", 0.4424, 0.7576, 0.1434], ["H", "2a", 0.4392, 0.8718, 0.6072], ["H", "2a", 0.4469, 0.7268, 0.7739], ["H", "2a", 0.5052, 0.9047, 0.365]], "relaxed_in": "r²SCAN", "starting_structure": "a measured one from the Crystallography Open Database"}, "values": {"powder_d_pm_per_V": 0.12, "largest_d_with_pump_and_harmonic_polarised_alike_pm_per_V": 0.2, "light_polarised_for_that_d": "at θ = 56° from z and φ = 138° from x", "d_pm_per_V": {"d16": -0.12, "d23": -0.1, "d14": 0.08, "d22": 0.04}, "refractive_indices_for_light_polarised": {"along b": 1.546, "at θ = 51° from z and φ = 0° from x": 1.559, "at θ = 39° from z and φ = 180° from x": 1.565}, "miller_ratio_pm_per_V": 0.042}, "ground_state": {"method": "r²SCAN", "program": "dft", "energy_above_hull_meV_per_atom": 94, "magnetic_order": "none"}, "notes_on_the_results": {"notes": ["A vibration at Γ is imaginary, at 66i cm⁻¹, so in r²SCAN the crystal would distort, unless zero-point motion or heat holds it. The values are for the structure as it stands.", "The remaining notes are on the crystal's structure and ground state.", "Its volume ends 6% smaller than in the measured structure from which it began, which is beyond the usual error."]}, "run_times": {"this_property": ["r²SCAN DFPT Raman tensors and χ⁽²⁾ with their ground state (48 atoms, 18 k-points, 3×3×3 k-mesh for the density and further k-points of its own for the field's response): 38 s on 16 vCPUs (AMD EPYC)."]}}